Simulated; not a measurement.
{"formula": "Sc3Co7Ga2", "space_group": "R-3m", "property": "orbital make-up of the electronic states", "method": {"name": "r²SCAN, with Löwdin's projections of the states", "program": "our DFT code", "known_error": "In our tests on 61 crystals, our DFT code and VASP agreed within 0.05 eV on a centre and 1 point on a share nine times in ten, but another choice of orbitals often changes a share by 10 to 60% of itself, and typically moves a centre by 0.1 eV, or by 0.3 for an early metal's d and 0.7 for a metal's p."}, "notes": ["Our DFT code projects the states on free atoms' orbitals, made orthogonal by Löwdin's method, and our own script averages over energy, so counts and shares are approximate.", "A shell's centre is the mean energy of the middle 80% of its filled states, over all its element's atoms, and its marks are the means around their 10% and 90% points. Its count includes its share of the bonds, so a formally empty shell has one too.", "Energies are from the Fermi level, and states are counted down to −12 eV, or −17 for Sc 3d, Ga 4s and Ga 4p. A shell may have gaps between its marks, so its centre is a mean and needn't be a level. Weight in a distant band can pull a mark far out, and the centre too.", "Densities of states are of both spins, and are converged to about 5%, except beside narrow peaks and in dips. Those at the Fermi level are averaged over about 0.1 eV, so beside a steep edge they take in its tail.", "The rest of the states lies in shells that aren't named, such as most elements' outer s, or in no orbital, as between the atoms. Most metals' empty p shells aren't projected on, so their neighbours' counts and shares take in part of that weight.", "The d shell of Sc is wide enough to take in part of the neighbours' states, so its weight in the filled states and at the Fermi level can be too high.", "The remaining notes are on the crystal's structure and ground state.", "r²SCAN puts the magnetic metals Cr, Fe and Co too low in energy beside many of their compounds, so one that has been made can seem unstable, most of all where that element is among its competing phases.", "r²SCAN can give a metal moments that are too large, or that the real one lacks, and can choose the wrong order."], "values": {"filled_shells": {"Sc 3d": {"electrons_per_atom": 1.9, "centre_eV": -2.13, "lower_mark_eV": -4.7, "upper_mark_eV": -0.5}, "Co 3d": {"electrons_per_atom": 7.8, "centre_eV": -2.44, "lower_mark_eV": -4.1, "upper_mark_eV": -0.8}, "Ga 4s": {"electrons_per_atom": 1.2, "centre_eV": -7.27, "lower_mark_eV": -9.9, "upper_mark_eV": -2.6}, "Ga 4p": {"electrons_per_atom": 2.6, "centre_eV": -3.76, "lower_mark_eV": -7.5, "upper_mark_eV": -0.9}}, "states_at_the_fermi_level_per_eV_per_atom": 0.71, "mean_states_per_eV_per_atom_in_ranges_from_the_fermi_level": {"−1.5 to 0 eV": 0.92, "−0.3 to 0 eV": 0.85, "0 to 0.3 eV": 0.68, "0 to 1.5 eV": 0.98}, "shares_at_the_fermi_level_percent": {"Co 3d": 70, "Sc 3d": 15, "Ga 4p": 5, "Ga 4s": 1, "the rest": 10}, "states_at_the_fermi_level_per_eV_per_atom_of_its_element": {"Sc 3d": 0.42, "Co 3d": 0.85, "Ga 4s": 0.034, "Ga 4p": 0.2}}, "structure": {"cell": {"a": 4.98, "c": 23.127}, "sites": [["Sc", "3a", 0, 0, 0], ["Sc", "6c", 0, 0, 0.1406], ["Co", "3b", 0, 0, 0.5], ["Co", "18h", 0.1655, 0.8345, 0.2481], ["Ga", "6c", 0, 0, 0.333]], "relaxed_in": "r²SCAN", "starting_structure": "a calculated one from the Alexandria database"}, "ground_state": {"method": "r²SCAN", "program": "our DFT code", "energy_above_hull_meV_per_atom": 40, "magnetic_order": "antiferromagnetic"}, "notes_on_the_results": {"notes": ["Within 1.5 eV of the Fermi level the density of states, per eV and atom and averaged over about 0.1 eV, is highest (1.39) at +1.20 eV. Within 1.5 eV of the Fermi level it is lowest (0.60) at −0.60 eV."]}, "run_times": {"this_property": ["Our DFT code, r²SCAN single point with density of states (24 atoms, 8×8×8 k-mesh, 15×15×15 k-mesh for the density of states, spin-polarised): 2.5 min on 16 vCPUs (AMD EPYC)."]}}